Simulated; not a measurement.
{"formula": "Ir3Si5", "space_group": "P2_1/c", "property": "elastic stiffness", "method": {"name": "r²SCAN, from the stresses under strains of about 1% with the atoms relaxed, at 0 K", "program": "dft", "known_error": "In our tests of r²SCAN on semiconductors and insulators without moments, the bulk modulus was typically 6% from the measured one (167 crystals), and the shear modulus 4%, mostly too high (57)."}, "notes": ["The constants are the independent ones, in Voigt's notation, with x along a and y in the plane of a and b.", "The first three moduli are a polycrystal's, as Hill's means of Reuss's and Voigt's bounds, and they give the sound speeds and the Debye temperature. The hydrostatic bulk modulus is a single crystal's, in the limit of zero pressure. The minimum conductivity is Cahill's estimate of what vibrations alone would carry in the same solid fully disordered, at high temperature, and isn't the crystal's.", "An elastically stable crystal can still have unstable vibrations.", "The values leave out spin–orbit coupling.", "The remaining notes are on the crystal's structure and ground state.", "In an intermetallic compound, boride, carbide or silicide of a transition metal, the gap in r²SCAN can be too wide as well as too narrow."], "structure": {"cell": {"a": 6.427, "b": 14.223, "c": 11.563, "beta": 116.51}, "sites": [["Ir", "4e", 0.0491, 0.2475, 0.2557], ["Ir", "4e", 0.0801, 0.5432, 0.2725], ["Ir", "4e", 0.2332, 0.6642, 0.9941], ["Ir", "4e", 0.236, 0.6662, 0.6329], ["Ir", "4e", 0.4283, 0.0983, 0.1111], ["Ir", "4e", 0.4324, 0.0933, 0.6033], ["Si", "4e", 0.0482, 0.1495, 0.0912], ["Si", "4e", 0.0732, 0.1573, 0.4316], ["Si", "4e", 0.1339, 0.1094, 0.6716], ["Si", "4e", 0.1387, 0.1133, 0.8912], ["Si", "4e", 0.2569, 0.5105, 0.924], ["Si", "4e", 0.2587, 0.5123, 0.7052], ["Si", "4e", 0.328, 0.5566, 0.165], ["Si", "4e", 0.3507, 0.5627, 0.5086], ["Si", "4e", 0.3827, 0.7482, 0.8562], ["Si", "4e", 0.4473, 0.2197, 0.3066]], "relaxed_in": "r²SCAN", "starting_structure": "a calculated one from the Materials Project"}, "values": {"bulk_modulus_GPa": 203, "shear_modulus_GPa": 119, "young_modulus_GPa": 298, "poisson_ratio": 0.25, "elastically_stable": true, "elastic_constants_GPa": {"C11": 376, "C12": 113, "C13": 116, "C22": 353, "C23": 127, "C33": 393, "C44": 129, "C55": 119, "C66": 99.8, "C15": -21.8, "C25": -11.9, "C35": 2.7, "C46": -17.7}, "density_g_per_cm3": 10.1, "hydrostatic_bulk_modulus_GPa": 202, "bulk_modulus_bounds_GPa": [202, 204], "shear_modulus_bounds_GPa": [117, 120], "universal_anisotropy_index": 0.14, "bulk_over_shear_modulus": 1.71, "young_moduli_along_x_y_z_GPa": [320, 295, 329], "linear_compressibilities_along_x_y_z_per_TPa": [1.7, 1.78, 1.47], "longitudinal_sound_speed_km_per_s": 5.99, "transverse_sound_speed_km_per_s": 3.44, "mean_sound_speed_km_per_s": 3.82, "debye_temperature_K": 463, "minimum_lattice_thermal_conductivity_W_per_m_K": 1.2}, "measured": ["Measured: density 10.17 g/cm³ (monoclinic)."], "ground_state": {"method": "r²SCAN", "program": "dft", "energy_above_hull_meV_per_atom": 0, "magnetic_order": "none"}, "run_times": {"this_property": ["r²SCAN relaxation in a fixed cell for the elastic constants, 9 runs (64 atoms, 24 k-points): from 39 s (3 steps) to 2.1 min (5 steps) on 16 vCPUs, summing to 14 min."]}}